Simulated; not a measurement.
{"what": "Decomposition of Mo(C6H6)2 in the gas", "formula": "MoC12H12", "abbreviations": {"C6H6": "benzene, C6H6"}, "about": "The first step by which one uncharged molecule falls into two, in the gas, which competes with atomic layer deposition. Routes of several steps, chains of radicals, reactions between molecules and those on surfaces weren't searched, and any of them can be far faster. The molecule is a precursor, a co-reactant or a possible by-product of a cycle that deposits a conductor, and may never have been made. Formulas show which atoms are joined, and no multiple bonds.", "method": {"program": "The DFT code, in Gaussian basis sets, with all electrons and scalar relativity (X2C), but for the values that are marked as in plane waves.", "search": "The learned potential OrbMol-v2 searched each species' shapes, conformers and spins. It also ranked the breaking of every bond outside a ring, and the usual eliminations, in which an atom or group moves through a ring of up to six to another that then leaves. It sought the saddles of up to six with low products. DFT followed the loss of each ligand from a metal, and what the potential found likeliest of the rest. Retro-ene steps, those that break two bonds of a ring, and most within one alkyl group weren't searched.", "structures": "The lowest few forms of each low spin, and the saddles, were relaxed in PBE0-D3(BJ), which also gave the harmonic vibrations. That used x2c-TZVPPall on C and H, and the energies' basis on other atoms.", "energies": "Single points on those structures, each with a search for lower electronic states, in x2c-TZVPPall (quadruple zeta from K on) with added diffuse functions, and with no counterpoise correction. Open shells are unrestricted, and so is a singlet where that lowers it. Each species has the spin that is lowest in ωB97M-V, which is the main method, and a saddle has the molecule's. ωB97M(2) is a double hybrid, which can fail badly for a partly filled d shell.", "CCSD(T)": "On restricted Hartree–Fock orbitals, in x2c-TZVPPall, plus MP2's change on going to x2c-QZVPPall with added diffuse functions. Hf to Hg instead have cc-pwCVTZ-PP and cc-pwCVQZ-PP, with core potentials. The valence is correlated, with any shells just under it. It isn't extrapolated to a complete basis.", "plane_waves": "Four functionals that are used on metals' surfaces are shown for comparison, and enter no rate. They are PAW single points on the same structures and spins, with 10 Å or more between periodic images, and cutoffs centred on 510 or 570 eV. RPBE has no dispersion, and optB88-vdW is close kin to rev-vdW-DF2, so their agreement shows little.", "thermal_terms": "An ideal gas of rigid rotors with unscaled harmonic vibrations, in one conformer. The entropy of modes under about 100 cm⁻¹ is damped by Grimme's formula. All the methods share these terms, and the spin–orbit shift.", "charges_and_bond_orders": "Intrinsic charges come from the DFT code's own form of intrinsic atomic orbitals, and bond orders are Wiberg–Mayer indices in similar orbitals.", "rates": "A channel with a saddle has transition-state theory's rate, with no tunnelling. One without is a rough ceiling, as no path was calculated: the equilibrium constant, times the rate at which its products would rejoin at every collision of hard spheres 5 Å across. That ceiling and kT/h cap every channel. A barrier to rejoining, a change of spin or the need to line up can make the real rate lower by powers of ten. Each is then slowed to 100 Pa of N2 by Lindemann and Hinshelwood's formula, with strong collisions and harmonic states. They're forward rates alone, and an error of 10 kJ/mol changes one 8-fold at 300 °C. The shared entropies' error can be tenfold too, and isn't in the spread."}, "check_against_measurements": "On 25 measured binding enthalpies of neutral ligands (mostly CO on transition metals, and amines and ethers on group 13), ωB97M-V is off by a mean of 13 kJ/mol (12%), and misses the marks that were set beforehand. Those had too few cases like this molecule's fastest channel to check it. Against 5 measured rates of silanes' and aluminium alkyls' eliminations at high pressure, the rates were off by a mean factor of 18.1 in ωB97M-V, 19.8 in PBE0-D3(BJ) and 86.0 in r²SCAN-D4. As free-energy barriers, in ωB97M-V, 8 differences between them of over 0.2 eV (0.68 on average) were 29% off, and 100% had the right sign. So ωB97M-V missed our pass mark (tenfold, with differences under 50% off and 85% right in sign). No transition metal's rate was checked, nor the slowing at low pressure.", "searched": {"starts_of_the_molecule": 50, "channels_ranked_by_the_learned_potential": 2, "saddles_sought": 0, "saddles_that_it_found": 0}, "doubts": ["Some of these results are doubtful; see the notes after them."], "channels": [{"reaction": "Mo(C6H6)2 → Mo(C6H6) + C6H6", "how": "a ligand leaves the metal", "products_less_the_molecule": {"enthalpy_at_298_K_kJ_per_mol": {"ωB97M-V": 326.7, "PBE0-D3(BJ)": 339.5, "r²SCAN-D4": 344.1, "ωB97M(2)": 374.5, "CCSD(T)": 364.7}, "agreement": "They agree on its sign, and span 48 kJ/mol, or 15% of ωB97M-V's.", "the_same_in_plane_waves": {"rev-vdW-DF2": 344.9, "r²SCAN+rVV10": 352.3, "optB88-vdW": 336.2, "RPBE": 268.0}, "spin–orbit_shift_within_those_kJ_per_mol (self-consistent two-component PBE0's)": -0.6, "PBE0-D3(BJ)_entropy_at_298_K_and_1_bar_J_per_mol_K": 176}, "ceiling_on_the_forward_rate_at_300_°C": {"log10_per_s_in_100_Pa_of_N2": {"ωB97M-V": -10.8, "PBE0-D3(BJ)": -12.0, "r²SCAN-D4": -12.4, "ωB97M(2)": -15.2, "CCSD(T)": -14.3}, "in_ωB97M-V": {"at_high_pressure": {"log10_per_s": -10.8, "Arrhenius_energy_kJ_per_mol": 324, "log10_of_the_prefactor_per_s": 18.7}, "log10_of_the_share_of_10_Pa_of_this_reactant_that_this_step_alone_would_split_at_equilibrium": -8.3}}}], "these_channels_together": {"conditions": "10 Pa of the vapour in 100 Pa of N2. In ωB97M-V at 300 °C the fastest is Mo(C6H6)2 → Mo(C6H6) + C6H6, which has only a ceiling. It's for single molecules, with no oligomer counted.", "fastest_of_them_at_300_°C": "the same in every method", "log10_of_the_ceiling_on_the_forward_rate_per_s": {"100 °C": {"ωB97M-V": -26.7, "PBE0-D3(BJ)": -28.5, "r²SCAN-D4": -29.2, "ωB97M(2)": -33.4, "CCSD(T)": -32.1}, "200 °C": {"ωB97M-V": -17.1, "PBE0-D3(BJ)": -18.5, "r²SCAN-D4": -19.0, "ωB97M(2)": -22.4, "CCSD(T)": -21.3}, "300 °C": {"ωB97M-V": -10.8, "PBE0-D3(BJ)": -12.0, "r²SCAN-D4": -12.4, "ωB97M(2)": -15.2, "CCSD(T)": -14.3}, "400 °C": {"ωB97M-V": -6.5, "PBE0-D3(BJ)": -7.5, "r²SCAN-D4": -7.8, "ωB97M(2)": -10.2, "CCSD(T)": -9.4}}, "spread_across_methods_in_powers_of_ten": {"100 °C": 6.7, "200 °C": 5.3, "300 °C": 4.4, "400 °C": 3.7}, "°C_at_which_the_ceiling_on_the_forward_rate_reaches_0.01_per_s": {"ωB97M-V": 545, "PBE0-D3(BJ)": 580, "r²SCAN-D4": 590, "ωB97M(2)": 670, "CCSD(T)": 645}, "°C_at_which_Mo(C6H6)2 → Mo(C6H6) + C6H6_alone_would_split_1%_of_10_Pa_of_its_reactant_at_equilibrium": {"ωB97M-V": 720, "PBE0-D3(BJ)": 760, "r²SCAN-D4": 775, "ωB97M(2)": "over 800", "CCSD(T)": "over 800"}}, "species": [{"species": "Mo(C6H6)2", "spin_in_ωB97M-V": "singlet", "spins_relaxed_in_DFT": ["singlet"], "in_PBE0-D3(BJ)": {"ligands": [{"ligand": "C6H6", "count": 2, "distances_Å": {"Mo–C": [2.266, 2.266, 2.266, 2.266, 2.266, 2.266]}, "summed_bond_order": 2.04, "intrinsic_charge_e": -0.19}], "centre's_charge_e": {"intrinsic": 0.38, "Bader": 0.94}, "dipole_moment_D": 0.0, "highest_filled_level_eV": -4.1, "orbital_gap_eV": 3.51, "zero_point_energy_kJ_per_mol": 535.8, "entropy_at_298_K_J_per_mol_K": 395, "atoms_Å": "Mo 0.000 0.000 0.000; C 0.049 -0.459 2.219; H -0.433 -1.279 2.737; C -0.638 0.762 2.036; H -1.646 0.878 2.415; C -0.017 1.825 1.342; H -0.549 2.756 1.189; C 1.290 1.667 0.830; H 1.760 2.476 0.285; C 1.977 0.445 1.012; H 2.973 0.319 0.607; C 1.357 -0.618 1.707; H 1.877 -1.559 1.832; C 0.470 -1.421 -1.701; H 1.348 -2.043 -1.823; C -0.658 -1.919 -1.010; H -0.643 -2.922 -0.602; C -1.797 -1.101 -0.834; H -2.654 -1.477 -0.291; C -1.808 0.215 -1.349; H -2.675 0.847 -1.200; C -0.681 0.713 -2.040; H -0.684 1.726 -2.422; C 0.458 -0.105 -2.216; H 1.328 0.281 -2.733"}}, {"species": "Mo(C6H6)", "spin_in_ωB97M-V": "singlet", "spins_relaxed_in_DFT": ["singlet", "triplet", "quintet", "septet"], "in_PBE0-D3(BJ)": {"ligands": [{"ligand": "C6H6", "count": 1, "distances_Å": {"Mo–C": [2.155, 2.155, 2.155, 2.155, 2.155, 2.155]}, "summed_bond_order": 3.42, "intrinsic_charge_e": -0.43}], "centre's_charge_e": {"intrinsic": 0.43, "Bader": 0.79}, "atoms_Å": "Mo 0.000 0.000 0.000; C 0.647 -0.523 -1.988; H 0.186 -1.214 -2.684; C 1.601 -0.998 -1.041; H 1.866 -2.049 -1.019; C 2.151 -0.106 -0.075; H 2.833 -0.479 0.680; C 1.746 1.261 -0.055; H 2.121 1.925 0.715; C 0.793 1.735 -1.002; H 0.443 2.760 -0.951; C 0.243 0.843 -1.968; H -0.524 1.191 -2.651"}}, {"species": "C6H6", "spin_in_ωB97M-V": "singlet", "in_PBE0-D3(BJ)": {"bond_lengths_Å": {"C–H": [1.08], "C–C": [1.39]}, "atoms_Å": "C 0.000 0.000 0.000; H -0.097 1.039 -0.291; C 0.476 -0.326 1.262; H 0.750 0.459 1.957; C 0.600 -1.657 1.634; H 0.972 -1.911 2.620; C 0.249 -2.661 0.744; H 0.346 -3.701 1.035; C -0.227 -2.336 -0.518; H -0.501 -3.120 -1.212; C -0.351 -1.005 -0.890; H -0.722 -0.750 -1.875"}}], "relaxed_again_in_plane_waves": {"method": "From the same search, relaxed in rev-vdW-DF2 with the spin held, and with vibrations by finite differences. Its entropy is harmonic, at 1 bar, with softer modes raised to 50 cm⁻¹.", "species": [{"species": "Mo(C6H6)2", "in_rev-vdW-DF2": {"spin": "singlet", "entropy_at_298_K_J_per_mol_K": 403, "wavenumbers_cm⁻¹_(imaginary_as_negative)": "36 111 111 275 340 340 346 346 374 427 427 449 449 584 585 608 618 620 620 770 771 801 801 821 822 849 849 890 894 895 895 960 962 982 985 985 988 988 990 1102 1102 1120 1121 1121 1124 1308 1308 1374 1390 1413 1413 1416 1416 1440 1440 1495 1495 3057 3057 3062 3062 3062 3063 3069 3070 3071 3071 3072 3076"}}]}, "notes_on_the_results": {"doubts": ["ωB97M-V's energy of Mo(C6H6)2 → Mo(C6H6) + C6H6 is 38 kJ/mol below CCSD(T)'s 370 (both electronic), so the main value is unsure."]}, "run_times": ["search over shapes, conformers and spins, with the learned potential OrbMol-v2 (25 atoms): 98 s on 16 vCPUs (Intel Xeon).", "rev-vdW-DF2 relaxations and vibrations in plane waves, in the DFT code, 2 runs (25 atoms): 898 to 2,528 s each on 16 vCPUs (AMD EPYC, Intel Xeon).", "single points in four functionals in plane waves, in the DFT code, 2 runs (25 atoms): 88 to 494 s each on 16 vCPUs (AMD EPYC, Intel Xeon).", "PBE0-D3(BJ) relaxations and vibrations, in the DFT code (25 atoms): 245 s on 16 vCPUs (AMD EPYC).", "single points in four functionals, with PBE0's charges and bond orders, in the DFT code (25 atoms): 599 s on 16 vCPUs (AMD EPYC).", "survey of the ways to fall apart, with the learned potential OrbMol-v2 (25 atoms): 43 s on 16 vCPUs (Intel Xeon).", "PBE0 single points without and with spin–orbit coupling, in the DFT code (25 atoms): 42 s on 8 vCPUs (AMD EPYC).", "CCSD(T) in a triple-zeta basis, and MP2 in a quadruple-zeta one, in the DFT code (25 atoms): 51 s on one H200.", "search over shapes, conformers and spins, with the learned potential OrbMol-v2, 2 runs (12 to 13 atoms): 27 to 110 s each on 4 vCPUs (AMD EPYC).", "PBE0-D3(BJ) relaxations and vibrations, in the DFT code (13 atoms): 309 s on 8 vCPUs (AMD EPYC).", "single points in four functionals, with PBE0's charges and bond orders, in the DFT code (13 atoms): 617 s on 8 vCPUs (AMD EPYC).", "PBE0 single points without and with spin–orbit coupling, in the DFT code, 2 runs (12 to 13 atoms): 6 to 50 s each on 4 vCPUs (AMD EPYC).", "CCSD(T) in a triple-zeta basis, and MP2 in a quadruple-zeta one, in the DFT code, 2 runs (12 to 13 atoms): 22 to 106 s each on 16 vCPUs (AMD EPYC).", "single points in four functionals in plane waves, in the DFT code, 3 runs (12 to 13 atoms): 73 to 430 s each on 8 vCPUs (AMD EPYC, Intel Xeon).", "PBE0-D3(BJ) relaxations and vibrations, in the DFT code (12 atoms): 21 s on 4 vCPUs (AMD EPYC).", "single points in four functionals, with PBE0's charges and bond orders, in the DFT code (12 atoms): 38 s on 4 vCPUs (AMD EPYC)."]}